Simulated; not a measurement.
{"formula": "Ba3InSe4Cl", "space_group": "I4/mcm", "property": "Bader charges", "method": {"name": "r²SCAN+rVV10, with Bader's analysis of the density", "program": "our DFT code", "known_error": "In our tests on over 100 crystals, our DFT code's and VASP's mean charges of an element differed by 0.01 e in the median, and by about 0.3 e at most, in perchlorates, where our DFT code's match a calculation with all the electrons."}, "notes": ["Sites are numbered by element in the order of the structure's list, and are given only where an element's atoms differ by 0.05 e or more.", "A Bader charge is not an oxidation state: in a salt it's usually smaller, and in an alloy it also counts how the atoms share the space.", "Our own script averages the atoms' charges, and gives any maximum of the density on a bond between two like atoms of a non-metal or metalloid to those atoms.", "The remaining notes are on the crystal's structure and ground state.", "The gap in r²SCAN+rVV10 is typically 20 to 30% too narrow, by our tests."], "values": {"mean_charges_e": {"Ba": 1.49, "In": 1.14, "Se": -1.19, "Cl": -0.84}, "charges_of_unlike_sites_e": {"Ba1": 1.55, "Ba2": 1.46}, "mean_basin_volumes_Å3": {"Ba": 27.0, "In": 19.0, "Se": 36.3, "Cl": 30.2}}, "structure": {"cell": {"a": 8.527, "c": 15.142}, "sites": [["Ba", "4a", 0, 0, 0.25], ["Ba", "8h", 0.1527, 0.6527, 0], ["In", "4b", 0, 0.5, 0.25], ["Se", "16l", 0.1627, 0.6627, 0.3575], ["Cl", "4c", 0, 0, 0]], "relaxed_in": "r²SCAN+rVV10", "starting_structure": "a measured one from the Crystallography Open Database"}, "ground_state": {"method": "r²SCAN+rVV10", "program": "our DFT code", "energy_above_hull_meV_per_atom": 0, "magnetic_order": "none"}, "run_times": {"this_property": ["Our DFT code, r²SCAN+rVV10 single point with Bader charges (18 atoms, 75 k-points): 52 s on 4 vCPUs (AMD EPYC)."]}}